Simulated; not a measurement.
{"formula": "LaMnSbO", "space_group": "P4/nmm", "property": "surface energy and band edges", "of": {"face": "(0 0 1)", "terminations": ["La, with 2 O at 1.14 Å beneath it as cut", "Sb, with 2 Mn at 1.71 Å beneath it as cut"]}, "method": {"name": "r²SCAN on a slab", "program": "dft"}, "notes": ["The cut breaks 22.2 La–Sb (3.58 Å) bonds per nm², for the two new faces together.", "The slab's two sides differ, so its energy and stress are their means, and any pair of numbers is in the order of the terminations.", "The slab is bare and stoichiometric. A learned potential (PET-OMat) chose its cut.", "The values leave out spin–orbit coupling.", "The remaining notes are on the crystal's structure and ground state.", "r²SCAN can choose the wrong magnetic order, or give one to a crystal that really has none."], "caution": "Some of these results are doubtful; see the notes after them.", "structure": {"origin_choice": 2, "cell": {"a": 4.246, "c": 9.614}, "sites": [["La", "2c", 0.25, 0.25, 0.3812], ["Mn", "2a", 0.75, 0.25, 0], ["Sb", "2c", 0.25, 0.25, 0.8221], ["O", "2b", 0.75, 0.25, 0.5]], "relaxed_in": "r²SCAN", "starting_structure": "a calculated one from the Materials Project", "slab": {"atoms": 24, "thickness_A": 28.8, "surface_cell": {"a": 4.25, "b": 4.25, "gamma": 90.0}}}, "values": {"mean_surface_energy_J_per_m2": null, "ionisation_energy_eV": null, "electron_affinity_eV": null}, "ground_state": {"method": "r²SCAN", "program": "dft", "energy_above_hull_meV_per_atom": 0, "magnetic_order": "antiferromagnetic"}, "notes_on_the_results": {"notes": ["As cut, the slab seems to have an electric field inside, from a polar cut or from charge that passes between its sides, and it wasn't relaxed. Another termination of this face needn't have one. Such a field tilts a slab's levels, and makes its energy depend on its thickness. So its figures are unreliable, and none is given as a value.", "The remaining notes are on the crystal's structure and ground state.", "Without a U, the gap in r²SCAN of a compound with moments on an open d shell can be several times too narrow."], "on_the_method": {"known_error": "None applies, since it gives no value."}}, "run_times": {"this_property": ["The learned potential PET-OMat, first guess at the structure, which DFT may not use (8 atoms): 9 s on 4 vCPUs (AMD EPYC).", "The learned potential PET-OMat, screening and relaxations of candidate slabs, 4 runs (at most 96 atoms): from 25 s (1 face) to 3.0 min (12 faces) on 16 vCPUs, summing to 4.9 min.", "r²SCAN single point, 11 runs (spin-polarised): from 26 s (24 atoms, 8 k-points, cell with vacuum) to 3.1 min (24 atoms, 169 k-points, cell with vacuum) on 16 vCPUs (AMD EPYC), summing to 12 min.", "r²SCAN single point, 4 runs (spin-polarised): from 26 s (8 atoms, 196 k-points) to 70 s (24 atoms, 8 k-points, cell with vacuum) on 4 vCPUs (AMD EPYC), summing to 2.7 min.", "r²SCAN relaxation in a fixed cell, 6 runs (18 k-points, spin-polarised, cell with vacuum): from 77 s (40 atoms, 6 steps) to 2.2 min (40 atoms, 5 steps) on 16 vCPUs (AMD EPYC), summing to 9.8 min.", "r²SCAN single point with band energies, 3 runs (40 atoms, 21 k-points, bands at 21 k-points, spin-polarised, cell with vacuum): 2.4 to 2.9 min each on 16 vCPUs (AMD EPYC), summing to 7.8 min.", "r²SCAN single point with band energies, 2 runs (8 atoms, bands at 1 k-point, spin-polarised): 15 s (75 k-points) and 20 s (147 k-points) on 4 vCPUs (AMD EPYC).", "HSE06 single point with band energies (8 atoms, 75 k-points, bands at 3 k-points, spin-polarised): 49 s on 16 vCPUs (AMD EPYC).", "HSE06 single point, 4 runs (spin-polarised, cell with vacuum): from 2.3 min (24 atoms, 8 k-points) to 3.0 min (32 atoms, 6 k-points) on 16 vCPUs (AMD EPYC), summing to 11 min.", "r²SCAN relaxation in a fixed cell, 2 runs (12 k-points, spin-polarised, cell with vacuum): 68 s (32 atoms, 6 steps) and 1.9 min (48 atoms, 5 steps) on 16 vCPUs (AMD EPYC).", "r²SCAN single point, 3 runs (spin-polarised, cell with vacuum): from 22 s (32 atoms, 6 k-points) to 88 s (48 atoms, 15 k-points) on 16 vCPUs (AMD EPYC), summing to 2.7 min.", "r²SCAN single point (8 atoms, 180 k-points, spin-polarised): 37 s on 4 vCPUs (AMD EPYC).", "r²SCAN single point with band energies (48 atoms, 15 k-points, bands at 17 k-points, spin-polarised, cell with vacuum): 2.4 min on 16 vCPUs (AMD EPYC).", "Together these used 15 vCPU-hours.", "These runs were for 5 cuts of its faces together."]}}